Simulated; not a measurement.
{"series": "Core levels after adsorption of NF3 on monoclinic HfO₂(-111)", "what_changes": "how the surface is ended", "about": "These values are gathered from the members' own records, and the series may have further members that aren't given here. A pair of members is compared in the methods that have both. The methods disagree on it if two put it in opposite orders, each by more than any stated margin, and it's otherwise too close to tell if one is within that margin. Signs are counted likewise. A percentage is null where the mean size is within the margin. Agreement between methods doesn't show that they're right.", "quantities": [{"quantity": "N 1s binding energy from the clean face's vacuum level, in eV", "methods_and_checks": ["Plane-wave PAW DFT in VASP 6.6.1, as the difference of total energies with and without a core hole, corrected on a surface for the hole's periodic images. Each functional takes the same structure, which r²SCAN+rVV10 in our DFT code relaxed, mostly from a learned potential's proposal. Each element's binding energies are tied to one measured line, so the functionals' agreement on their size shows little, and it's their changes between members that test them. The runs have a frozen core, and on our test molecules r²SCAN's 2p shifts of Al, Si, P and S were on average 6 to 7% larger than all-electron PySCF's, by up to 0.6 eV, and some metals' were off by as large a share or more. A small shift whose initial- and final-state parts nearly cancel can be off by a larger one. A member with unlike atoms of an element gives the sort that its note names. Unless the quantity names an element, that atom can be of another element from one member to the next, as the one that binds comes first. Outside metals each face has its own zero, its vacuum level, so a change of binding energy between faces includes that of their potentials, and spectra wouldn't show it as it stands. Members can differ in their site and coverage, and their own records have the known errors."], "members": [{"member": "bare monoclinic HfO₂(-111)", "note": "1s of N in NF3, bonded to 3 F, and to Hf of the surface; its own record has a doubt; its sort is unchecked against measurements. Its energy was slow to settle, probably as electrons drifted into a level that the hole pulls down, so every functional's value may include some or all of that transfer.", "r²SCAN": 412.75, "PBEsol": 412.5}, {"member": "hydroxylated monoclinic HfO₂(-111), with 2.3 terminal OH and 2.3 bridging OH per nm²", "note": "1s of N in NF3, bonded to 3 F, and to Hf of the surface; its own record has a doubt; its sort is unchecked against measurements. Its energy was slow to settle, probably as electrons drifted into a level that the hole pulls down, so every functional's value may include some or all of that transfer.", "r²SCAN": 412.49, "HSE06": 413.22, "PBEsol": 412.24}]}, {"quantity": "shift from free NF3's N bonded to 3 F, in eV", "methods_and_checks": ["Plane-wave PAW DFT in VASP 6.6.1, as the difference of total energies with and without a core hole, corrected on a surface for the hole's periodic images. Each functional takes the same structure, which r²SCAN+rVV10 in our DFT code relaxed, mostly from a learned potential's proposal. Each element's binding energies are tied to one measured line, so the functionals' agreement on their size shows little, and it's their changes between members that test them. The runs have a frozen core, and on our test molecules r²SCAN's 2p shifts of Al, Si, P and S were on average 6 to 7% larger than all-electron PySCF's, by up to 0.6 eV, and some metals' were off by as large a share or more. A small shift whose initial- and final-state parts nearly cancel can be off by a larger one. A member with unlike atoms of an element gives the sort that its note names. Unless the quantity names an element, that atom can be of another element from one member to the next, as the one that binds comes first. Outside metals each face has its own zero, its vacuum level, so a change of binding energy between faces includes that of their potentials, and spectra wouldn't show it as it stands. Members can differ in their site and coverage, and their own records have the known errors."], "members": [{"member": "bare monoclinic HfO₂(-111)", "note": "1s of N in NF3, bonded to 3 F, and to Hf of the surface; counted from free NF3's N bonded to 3 F; its own record has a doubt; its sort is unchecked against measurements. Its energy was slow to settle, probably as electrons drifted into a level that the hole pulls down, so every functional's value may include some or all of that transfer.", "r²SCAN": -1.46, "PBEsol": -1.63}, {"member": "hydroxylated monoclinic HfO₂(-111), with 2.3 terminal OH and 2.3 bridging OH per nm²", "note": "1s of N in NF3, bonded to 3 F, and to Hf of the surface; counted from free NF3's N bonded to 3 F; its own record has a doubt; its sort is unchecked against measurements. Its energy was slow to settle, probably as electrons drifted into a level that the hole pulls down, so every functional's value may include some or all of that transfer.", "r²SCAN": -1.71, "HSE06": -1.3, "PBEsol": -1.89}]}, {"quantity": "F 1s binding energy from the clean face's vacuum level, in eV", "methods_and_checks": ["Plane-wave PAW DFT in VASP 6.6.1, as the difference of total energies with and without a core hole, corrected on a surface for the hole's periodic images. Each functional takes the same structure, which r²SCAN+rVV10 in our DFT code relaxed, mostly from a learned potential's proposal. Each element's binding energies are tied to one measured line, so the functionals' agreement on their size shows little, and it's their changes between members that test them. The runs have a frozen core, and on our test molecules r²SCAN's 2p shifts of Al, Si, P and S were on average 6 to 7% larger than all-electron PySCF's, by up to 0.6 eV, and some metals' were off by as large a share or more. A small shift whose initial- and final-state parts nearly cancel can be off by a larger one. A member with unlike atoms of an element gives the sort that its note names. Unless the quantity names an element, that atom can be of another element from one member to the next, as the one that binds comes first. Outside metals each face has its own zero, its vacuum level, so a change of binding energy between faces includes that of their potentials, and spectra wouldn't show it as it stands. Members can differ in their site and coverage, and their own records have the known errors."], "members": [{"member": "bare monoclinic HfO₂(-111)", "note": "1s of F in NF3, bonded to N; its own record has a doubt; its sort is unchecked against measurements. Its energy was slow to settle, probably as electrons drifted into a level that the hole pulls down, so every functional's value may include some or all of that transfer.", "HSE06": 694.07, "PBEsol": 693.77}, {"member": "hydroxylated monoclinic HfO₂(-111), with 2.3 terminal OH and 2.3 bridging OH per nm²", "note": "1s of F in NF3, bonded to N; its own record has a doubt; its sort is unchecked against measurements. Its energy was slow to settle, probably as electrons drifted into a level that the hole pulls down, so every functional's value may include some or all of that transfer.", "r²SCAN": 693.54, "HSE06": 693.79, "PBEsol": 693.49}]}, {"quantity": "shift from free NF3's F bonded to N, in eV", "methods_and_checks": ["Plane-wave PAW DFT in VASP 6.6.1, as the difference of total energies with and without a core hole, corrected on a surface for the hole's periodic images. Each functional takes the same structure, which r²SCAN+rVV10 in our DFT code relaxed, mostly from a learned potential's proposal. Each element's binding energies are tied to one measured line, so the functionals' agreement on their size shows little, and it's their changes between members that test them. The runs have a frozen core, and on our test molecules r²SCAN's 2p shifts of Al, Si, P and S were on average 6 to 7% larger than all-electron PySCF's, by up to 0.6 eV, and some metals' were off by as large a share or more. A small shift whose initial- and final-state parts nearly cancel can be off by a larger one. A member with unlike atoms of an element gives the sort that its note names. Unless the quantity names an element, that atom can be of another element from one member to the next, as the one that binds comes first. Outside metals each face has its own zero, its vacuum level, so a change of binding energy between faces includes that of their potentials, and spectra wouldn't show it as it stands. Members can differ in their site and coverage, and their own records have the known errors."], "members": [{"member": "bare monoclinic HfO₂(-111)", "note": "1s of F in NF3, bonded to N; counted from free NF3's F bonded to N; its own record has a doubt; its sort is unchecked against measurements. Its energy was slow to settle, probably as electrons drifted into a level that the hole pulls down, so every functional's value may include some or all of that transfer.", "HSE06": -0.78, "PBEsol": -1.0}, {"member": "hydroxylated monoclinic HfO₂(-111), with 2.3 terminal OH and 2.3 bridging OH per nm²", "note": "1s of F in NF3, bonded to N; counted from free NF3's F bonded to N; its own record has a doubt; its sort is unchecked against measurements. Its energy was slow to settle, probably as electrons drifted into a level that the hole pulls down, so every functional's value may include some or all of that transfer.", "r²SCAN": -1.26, "HSE06": -1.06, "PBEsol": -1.28}]}, {"quantity": "shift from the substrate's own line, of a surface atom that the species has changed, in eV", "methods_and_checks": ["Plane-wave PAW DFT in VASP 6.6.1, as the difference of total energies with and without a core hole, corrected on a surface for the hole's periodic images. Each functional takes the same structure, which r²SCAN+rVV10 in our DFT code relaxed, mostly from a learned potential's proposal. Each element's binding energies are tied to one measured line, so the functionals' agreement on their size shows little, and it's their changes between members that test them. The runs have a frozen core, and on our test molecules r²SCAN's 2p shifts of Al, Si, P and S were on average 6 to 7% larger than all-electron PySCF's, by up to 0.6 eV, and some metals' were off by as large a share or more. A small shift whose initial- and final-state parts nearly cancel can be off by a larger one. A member with unlike atoms of an element gives the sort that its note names. Unless the quantity names an element, that atom can be of another element from one member to the next, as the one that binds comes first. Outside metals each face has its own zero, its vacuum level, so a change of binding energy between faces includes that of their potentials, and spectra wouldn't show it as it stands. Members can differ in their site and coverage, and their own records have the known errors."], "members": [{"member": "bare monoclinic HfO₂(-111)", "note": "4f7/2 of surface Hf bonded to 6 O, and to N of the species; its sort is unchecked against measurements", "r²SCAN": 0.26, "HSE06": 0.3, "PBEsol": 0.24}, {"member": "hydroxylated monoclinic HfO₂(-111), with 2.3 terminal OH and 2.3 bridging OH per nm²", "note": "4f7/2 of surface Hf bonded to 6 O, and to N of the species; its sort is unchecked against measurements", "r²SCAN": 0.19, "HSE06": 0.21, "PBEsol": 0.18}], "agreement": {"margin": 0.1, "all methods": {"on_each_member's_sign": {"agree": 2, "disagree": 0}, "on_each_pair's_order": {"agree": 0, "disagree": 0, "too_close_to_tell": 1}}, "HSE06 against r²SCAN": {"on_each_member's_sign": {"agree": 2, "disagree": 0}, "on_each_pair's_order": {"agree": 0, "disagree": 0, "too_close_to_tell": 1}, "mean_difference": 0.03, "mean_absolute_difference_as_percent_of_the_mean_size": 13.3, "mean_absolute_difference_in_changes_between_members_as_percent_of_their_mean_size": null}, "PBEsol against r²SCAN": {"on_each_member's_sign": {"agree": 2, "disagree": 0}, "on_each_pair's_order": {"agree": 0, "disagree": 0, "too_close_to_tell": 1}, "mean_difference": -0.015, "mean_absolute_difference_as_percent_of_the_mean_size": 6.7, "mean_absolute_difference_in_changes_between_members_as_percent_of_their_mean_size": null}}}]}